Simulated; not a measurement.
{"formula": "Ge2TeSe", "space_group": "Pm", "property": "vacancy", "of": {"defect": "Ge vacancy", "charge": 0}, "method": {"name": "r²SCAN+rVV10 supercell, relaxed in a fixed cell", "program": "dft", "known_error": "In 25 pure metals the vacancy's energy was 0.3 eV from the measured one on average and up to 1.1 eV off; no alloy or metallic compound was checked, and of magnetic compounds only two oxides, whose O vacancies were 0.3 and 0.9 eV too high."}, "notes": ["An element's sites are numbered in the order in which the structure lists them.", "The values leave out spin–orbit coupling."], "caution": "The crystal's structure or ground state is in some doubt; see the notes after the results.", "values": {"formation_energy_with_its_atom_put_in_its_element_eV": null, "element_as": null, "change_of_net_moment_muB": null}, "structure": {"cell": {"a": 4.276, "b": 4.045, "c": 5.91, "beta": 94.32}, "sites": [["Ge", "1a", 0, 0, 0], ["Ge", "1b", 0.4645, 0.5, 0.4688], ["Te", "1a", 0.9223, 0, 0.5162], ["Se", "1b", 0.3965, 0.5, 0.03]], "relaxed_in": "r²SCAN+rVV10", "starting_structure": "an ordered model of a disordered alloy, made by putting other elements into a structure from the Materials Project or the Crystallography Open Database and relaxing it with the learned potential PET-OMat"}, "ground_state": {"method": "r²SCAN+rVV10", "program": "dft", "energy_above_hull_meV_per_atom": 58, "magnetic_order": "none"}, "notes_on_the_results": {"notes": ["Its energy isn't settled. The electrons or holes that it frees crowd the bands of so small a supercell, which can make its energy far too high. In a supercell of 64 atoms that repeats every 11.8 Å, the calculation gave −0.14 eV for the vacancy on Ge1, against Ge (space group Fd-3m). The vacancy is set against the supercell relaxed without it, which lies 0.02 eV above the undistorted crystal. A lone vacancy's energy in this crystal may be very different, so nothing here counts as a value. A learned potential (PET-OMat) gave DFT its first guess.", "The remaining notes are on the crystal's structure and ground state.", "The ground state's bands, in r²SCAN+rVV10, touch or overlap only slightly, and that functional can close a real gap."]}, "run_times": {"this_property": ["The learned potential PET-OMat, relaxations of a supercell with a vacancy (63 atoms, 2 defect positions): 43 s on 16 vCPUs (Intel Xeon).", "r²SCAN+rVV10 relaxation in a fixed cell, 4 runs (8 k-points, 6 steps): from 74 s (64 atoms) to 88 s (63 atoms) on 16 vCPUs (AMD EPYC), summing to 5.3 min.", "r²SCAN+rVV10 single point, 10 runs: from 29 s (63 atoms, 8 k-points) to 1.7 min (63 atoms, 32 k-points) on 16 vCPUs, summing to 12 min.", "r²SCAN+rVV10 single point, 2 runs (4 atoms): 8 s (128 k-points) and 15 s (512 k-points) on 4 vCPUs (AMD EPYC).", "Together these used 4.8 vCPU-hours.", "Its runs, timed or not, include those on the perfect crystal, but not any shared ones behind its element's energy."]}}